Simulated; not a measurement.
{"formula": "Ti3V4Mo2", "space_group": "C2/m", "property": "Bader charges", "method": {"name": "r²SCAN, with Bader's analysis of the density", "program": "our DFT code", "known_error": "In our tests on over 100 crystals, our DFT code's and VASP's mean charges of an element differed by 0.01 e in the median, and by about 0.3 e at most, in perchlorates, where our DFT code's match a calculation with all the electrons."}, "notes": ["Sites are numbered by element in the order of the structure's list, and are given only where an element's atoms differ by 0.05 e or more.", "A Bader charge is not an oxidation state: in a salt it's usually smaller, and in an alloy it also counts how the atoms share the space.", "Our own script averages the atoms' charges, and gives any maximum of the density on a bond between two like atoms of a non-metal or metalloid to those atoms.", "Electrons between the atoms, as in an electride, count as an atom's unless the density has a maximum there.", "The remaining notes are on the crystal's structure and ground state.", "r²SCAN can give a metal moments that are too large, or that the real one lacks, and can choose the wrong order."], "caution": "The crystal's structure or ground state is in some doubt; see the notes after the results.", "values": {"mean_charges_e": {"Ti": 0.89, "V": 0.01, "Mo": -1.36}, "charges_of_unlike_sites_e": {"Ti1": 1.02, "Ti2": 0.83, "V1": -0.14, "V2": 0.16}, "mean_basin_volumes_Å3": {"Ti": 11.8, "V": 14.5, "Mo": 21.3}}, "structure": {"cell": {"a": 9.824, "b": 3.115, "c": 9.416, "beta": 109}, "sites": [["Ti", "2a", 0, 0, 0], ["Ti", "4i", 0.3389, 0, 0.4384], ["V", "4i", 0.0069, 0, 0.3189], ["V", "4i", 0.3223, 0, 0.1147], ["Mo", "4i", 0.3306, 0, 0.7803]], "relaxed_in": "r²SCAN", "starting_structure": "a calculated one from the Alexandria database"}, "ground_state": {"method": "r²SCAN", "program": "our DFT code", "energy_above_hull_meV_per_atom": 32, "magnetic_order": "antiferromagnetic"}, "notes_on_the_results": {"notes": ["The remaining notes are on the crystal's structure and ground state.", "In its magnetic order, a distortion strains the crystal by up to 0.3%, which is averaged out in the structure that is given."]}, "run_times": {"this_property": ["Our DFT code, r²SCAN single point with Bader charges (18 atoms, 400 k-points, spin-polarised): 3.0 min on 16 vCPUs (AMD EPYC)."]}}